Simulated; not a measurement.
{"formula": "Mn3O4", "space_group": "I4_1/amd", "property": "a calculation that gave no result", "of": {"calculation": "magnetocrystalline anisotropy", "settings": {"functional": "r2SCAN", "self-consistent": false}}, "method": {"name": "magnetocrystalline anisotropy, for the crystal as relaxed in r²SCAN+U (U = 1.7 eV on Mn)", "program": "dft"}, "notes": ["The remaining notes are on the crystal's structure and ground state.", "In our tests on oxides, the gap in r²SCAN with a U missed measured ones by 0.5 eV on average, and was about as often too wide as too narrow.", "r²SCAN+U can choose the wrong magnetic order, or give one to a crystal that really has none."], "caution": "The crystal's structure or ground state is in some doubt; see the notes after the results.", "structure": {"origin_choice": 2, "cell": {"a": 5.78, "c": 9.48}, "sites": [["Mn", "4a", 0, 0.75, 0.125], ["Mn", "8d", 0, 0, 0.5], ["O", "16h", 0, 0.0277, 0.258]], "relaxed_in": "r²SCAN+U (U = 1.7 eV on Mn)", "starting_structure": "a measured one from the Crystallography Open Database"}, "ground_state": {"method": "r²SCAN+U", "program": "dft", "energy_above_hull_meV_per_atom": 0, "magnetic_order": "antiferromagnetic"}, "notes_on_the_results": {"notes": ["The anisotropy is not settled, since the spins' response to spin–orbit coupling comes out unstable. An unstable response may be the method's fault, or the calculated collinear order may be no minimum.", "The remaining notes are on the crystal's structure and ground state.", "In its magnetic order, a distortion strains the crystal by up to 0.4% and shifts atoms by up to 0.02 Å, which is averaged out in the structure that is given."]}, "run_times": {"this_calculation": ["r²SCAN single point with force-theorem magnetic anisotropy, stopped by an error, 3 runs (14 atoms, 4×4×4 k-mesh, spin-polarised): 19 to 56 s each on 16 vCPUs (AMD EPYC), summing to 95 s."]}}